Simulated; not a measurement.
{"material": "P-62m Pd₂Si(10-10) on P6₃/mmc Tm(10-11)", "family": "joints between two conductors", "design": {"substrate": "Tm", "film": "Pd2Si", "fit": 1}, "method": "One abrupt interface between two stoichiometric slabs in vacuum, at 0 K, with the film strained to the substrate. Indices are on the axes of each space group's standard setting. Each crystal was relaxed beforehand in r²SCAN+rVV10 in VASP. The learned potential PET-MAD ranked its faces and endings, and with D3 chose the arrangement, and but for magnetic metals and some other magnets set the film's thinning and inner displacements and each slab's far face, which DFT holds as they are. r²SCAN+rVV10 in our DFT code (PAW, 480 eV, dipole correction) relaxed up to 6 Å on each side of the interface, and the same atoms of each slab alone, for up to three pairs of endings. The values are those of the pair with the highest work of separation less the cost of its two cuts, which is the potential's less what the bare slabs gain in DFT.", "check_against_measurements": {"summary": "The works were compared with published values for 30 pairs. The 6 pairs of solid elements, whose values rest on estimated surface energies, were 0.27 J/m² off (root mean square), but the 24 of a metal on a carbide, nitride or boride, mostly measured as liquid drops and then raised by 28% (the median by which the solid metals' calculated surface energies exceed their liquids' measured surface tensions), were 1.3 J/m² too high on average, and their differences hardly beat predicting none (1.15 against 1.26 J/m²). The work functions of 41 faces, nearly all of elements, were 0.31 eV off, and 0.11 eV too low on average. Works between other compounds, and the distance, are unchecked. About a fifth of the library was added after this comparison: most of its magnets, ordered alloys and semimetals, every crystal of over 24 atoms, and those with Pr, Nd or a noble gas.", "properties": {"work of separation": {"bar": "missed, with an error in a change of 1.18 J/m², against a bar of 0.45 and 1.44 for predicting no change", "least_change_taken_as_resolved": "1.45 J/m²"}, "contact potential": {"bar": "missed, with an error in a change of 0.41 eV, against a bar of 0.30 and 0.82 for predicting no change", "least_change_taken_as_resolved": "0.45 eV"}}}, "known_limit": "Where our DFT code holds a lanthanide's 4f shell in the core, it uses pslibrary's PAW files with an added f projector. That projector was set by agreement with VASP, so a repeat in VASP isn't wholly independent.", "warnings": ["The 4f electrons of Tm are held in the core, as for a trivalent atom, by pslibrary's PAW files with an added f projector that was set by agreement with VASP.", "Nothing tests how far the two crystals would react in time, or whether this interface could be grown. Other faces, endings or oxygen contents can give very different values."], "substrate": {"formula": "Tm", "space_group": "P6_3/mmc", "lattice_lengths_A": [3.548, 3.548, 5.491], "face": "(10-11)", "cells_in_the_ending": 1, "outer_planes_before_relaxing": "Tm, Tm at 0.4 Å, Tm at 2.7 Å", "bare_work_function_eV": 3.34}, "film": {"formula": "Pd2Si", "space_group": "P-62m", "lattice_lengths_A": [6.466, 6.466, 3.492], "face": "(10-10)", "cells_in_the_ending": 1, "outer_planes_before_relaxing": "Pd, Si at 0.3 Å, Pd at 0.7 Å, Pd₂Si at 2.2 Å", "on_the_relaxed_bare_face": "each element's outermost atom lies at a depth of 0.0 Å for Pd and 0.2 Å for Si", "note": "The lattice lengths are the unstrained crystal's, and the bare levels the strained film's.", "bare_work_function_eV": 4.74}, "fit": "2 cells of Pd₂Si(10-10) on 2 of Tm(10-11), with [0001] along [1-210], in 44.7 Å² and 74 atoms; the film is strained by +1.6% and −2.7% in the plane and +0.9% along its normal", "values": {"work_of_separation_J_per_m2": 3.81, "shortest_distance_across_A": 2.69, "contact_potential_eV": 1.39}, "standard_errors": {"work_of_separation_J_per_m2": 0.03, "contact_potential_eV": 0.03, "shortest_distance_across_A": 0.02}, "definitions": {"work_of_separation_J_per_m2": "The energy to part the interface into two relaxed slabs, with the film still strained.", "shortest_distance_across_A": "The shortest distance between an atom of the substrate and one of the film.", "contact_potential_eV": "The film's work function less the substrate's, on the bare faces that join.", "standard_errors": "Rough allowances for tied endings, a field in a slab, charge in r²SCAN's bands or a semimetal's gap on the k-mesh. They aren't statistical, and leave out the method's own error."}, "search": ["the learned potential PET-MAD, with D3's dispersion, relaxed 48 placings of 3 pairs of endings, and has a work of separation of 3.84 J/m² for this one", "Tm ends, before relaxing and in one cell of its face, in Tm, Tm at 0.4 Å, Tm at 2.7 Å", "Pd₂Si ends, before relaxing and in one cell of its face, in Pd, Si at 0.3 Å, Pd at 0.7 Å, Pd₂Si at 2.2 Å", "the potential has no spin, and was given Y in place of Tm"], "other_endings": ["in the same DFT with Pd₂Si ending in Pd, Si at 0.4 Å, Pd at 0.7 Å, Pd at 1.9 Å, which ranks 0.06 J/m² behind: contact potential +1.34 eV and work of separation 3.86 J/m², with a bare work function of 4.68 eV for Pd₂Si and Pd–Tm nearest across (its joined cell's furthest atom, of Tm, moved 0.83 Å)", "in the same DFT with Pd₂Si ending in Pd₂Si, Pd at 1.5 Å, Si at 1.9 Å, Pd at 2.2 Å, which ranks 0.17 J/m² behind: contact potential +1.34 eV and work of separation 3.75 J/m², with a bare work function of 4.68 eV for Pd₂Si and Pd–Tm nearest across (its joined cell's furthest atom, of Tm, moved 0.91 Å)", "another pair of endings ties with the first, in this ranking or in the potential's alone, so its values could have come first"], "bonding": "shortest distance across 2.69 Å (Pd–Tm, the film's atom first); contacts within 1.17 times their covalent radii and 0.7 Å of both atoms' shortest: Pd–Tm 22.4 per nm² at 2.69–3.34 Å, Si–Tm 13.4 per nm² at 2.88–3.05 Å", "structure": {"cell_A": [[3.548, 0.0, 0.0], [0.0, 12.585, 0.0], [0.0, 0.0, 43.2]], "symbols": "Tm Tm Tm Tm Tm Tm Tm Tm Tm Tm Tm Tm Tm Tm Tm Tm Tm Tm Tm Tm Pd Si Pd Pd Pd Si Pd Si Pd Pd Si Pd Pd Pd Si Pd Si Pd Pd Si Pd Pd Pd Si Pd Si Pd Pd Si Pd Pd Pd Si Pd Si Pd Pd Si Pd Pd Pd Si Pd Si Pd Pd Si Pd Pd Pd Si Pd Si Pd", "substrate_atoms": 20, "positions_from_the_learned_potential_A": [[0.01, 1.01, 7.2], [3.55, 4.38, 7.64], [1.78, 2.49, 9.86], [1.77, 5.87, 10.33], [0.0, 3.99, 12.7], [1.77, 1.09, 13.15], [1.83, 5.47, 15.55], [3.5, 2.58, 15.85], [1.2, 0.71, 18.37], [2.68, 3.89, 18.97], [1.78, 7.31, 7.2], [1.77, 10.68, 7.64], [0.0, 8.78, 9.86], [3.55, 12.16, 10.33], [1.77, 10.28, 12.7], [3.55, 7.39, 13.15], [3.49, 11.76, 15.55], [1.84, 8.87, 15.86], [0.63, 7.0, 18.39], [2.71, 10.19, 18.97], [2.69, 1.05, 36.0], [0.92, 2.62, 35.76], [0.92, 4.99, 35.52], [2.69, 3.28, 34.07], [0.92, 1.08, 33.86], [2.69, 5.73, 34.04], [0.92, 4.87, 32.51], [0.93, 2.57, 32.06], [2.7, 0.63, 31.72], [2.7, 3.83, 30.57], [0.92, 11.97, 30.24], [0.92, 1.72, 29.84], [2.7, 0.06, 28.35], [0.92, 4.2, 28.35], [2.7, 2.54, 28.35], [0.92, 1.73, 26.86], [0.92, 5.68, 26.46], [2.7, 3.83, 26.13], [2.71, 0.63, 25.0], [0.93, 2.56, 24.64], [0.92, 4.85, 24.17], [2.7, 3.27, 22.61], [0.95, 1.07, 22.84], [2.68, 5.7, 22.7], [0.9, 5.0, 21.08], [0.94, 2.54, 20.87], [2.75, 0.87, 20.64], [2.69, 7.34, 36.0], [0.92, 8.91, 35.76], [0.92, 11.28, 35.52], [2.69, 9.58, 34.07], [0.92, 7.37, 33.86], [2.69, 12.02, 34.04], [0.92, 11.16, 32.51], [0.93, 8.86, 32.06], [2.7, 6.92, 31.72], [2.7, 10.12, 30.57], [0.92, 5.68, 30.24], [0.92, 8.01, 29.84], [2.7, 6.35, 28.35], [0.92, 10.49, 28.35], [2.7, 8.83, 28.35], [0.92, 8.02, 26.86], [0.92, 11.97, 26.46], [2.7, 10.12, 26.13], [2.69, 6.91, 25.0], [0.92, 8.85, 24.64], [0.93, 11.15, 24.17], [2.69, 9.56, 22.62], [0.89, 7.36, 22.84], [2.71, 12.0, 22.7], [0.94, 11.29, 21.08], [0.9, 8.83, 20.88], [2.64, 7.17, 20.65]], "relaxed_positions_A": [[0.01, 1.01, 7.2], [3.55, 4.38, 7.64], [1.78, 2.49, 9.86], [1.77, 5.87, 10.33], [0.0, 3.99, 12.7], [1.77, 1.09, 13.15], [1.85, 5.51, 15.42], [3.54, 2.64, 15.72], [1.17, 0.72, 18.24], [2.67, 3.88, 18.81], [1.78, 7.31, 7.2], [1.77, 10.68, 7.64], [0.0, 8.78, 9.86], [3.55, 12.16, 10.33], [1.77, 10.28, 12.7], [3.55, 7.39, 13.15], [3.48, 11.82, 15.42], [1.79, 8.94, 15.72], [0.66, 7.02, 18.25], [2.72, 10.17, 18.8], [2.69, 1.04, 35.81], [0.92, 2.61, 35.58], [0.92, 4.98, 35.34], [2.69, 3.27, 33.89], [0.92, 1.07, 33.68], [2.69, 5.71, 33.86], [0.92, 4.86, 32.33], [0.92, 2.55, 31.87], [2.69, 0.62, 31.53], [2.69, 3.81, 30.38], [0.92, 11.96, 30.06], [0.92, 1.71, 29.66], [2.69, 0.05, 28.17], [0.92, 4.19, 28.17], [2.69, 2.53, 28.17], [0.92, 1.71, 26.68], [0.92, 5.67, 26.28], [2.69, 3.82, 25.95], [2.7, 0.58, 24.8], [0.93, 2.53, 24.45], [0.92, 4.83, 23.98], [2.7, 3.25, 22.45], [0.94, 1.05, 22.63], [2.68, 5.69, 22.5], [0.9, 4.99, 20.88], [0.94, 2.54, 20.68], [2.74, 0.88, 20.43], [2.69, 7.33, 35.81], [0.92, 8.9, 35.58], [0.92, 11.27, 35.34], [2.69, 9.57, 33.89], [0.92, 7.36, 33.68], [2.69, 12.01, 33.86], [0.92, 11.15, 32.33], [0.92, 8.85, 31.87], [2.69, 6.91, 31.53], [2.69, 10.11, 30.38], [0.92, 5.67, 30.06], [0.92, 8.0, 29.66], [2.69, 6.34, 28.17], [0.92, 10.48, 28.17], [2.69, 8.82, 28.17], [0.92, 8.01, 26.68], [0.92, 11.96, 26.28], [2.69, 10.11, 25.95], [2.69, 6.87, 24.81], [0.91, 8.83, 24.45], [0.92, 11.13, 23.98], [2.69, 9.54, 22.45], [0.9, 7.34, 22.63], [2.71, 11.98, 22.5], [0.94, 11.28, 20.88], [0.9, 8.83, 20.69], [2.65, 7.18, 20.43]], "largest_force_eV_per_A": 0.027}, "run_times": ["structure search with the learned potential PET-MAD and D3 (74 atoms): 155 s on 16 vCPUs (AMD EPYC).", "r²SCAN+rVV10 relaxation of a slab in our DFT code, 7 runs (20 to 74 atoms): 87 to 382 s each on 16 vCPUs (AMD EPYC, Intel Xeon).", "r²SCAN+rVV10 single point of a slab in our DFT code, 7 runs (20 to 74 atoms): 56 to 417 s each on 16 vCPUs (AMD EPYC, Intel Xeon)."]}